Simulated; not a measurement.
{"formula": "PrSm3S6", "space_group": "P2_1/m", "property": "effective masses", "method": {"name": "r²SCAN+rVV10 without spin–orbit coupling or phonons, as the bare bands' conductivity masses, averaged over each edge's carriers at 300 K", "program": "Our DFT code and BoltzTraP2 26.3.1", "known_error": "We have no test with 4f electrons in the core, and in our tests against HSE06 with spin–orbit coupling, r²SCAN's mean masses were 8% off for the electrons of 12 semiconductors and 13% off for the holes of nine, which were mostly too light."}, "notes": ["A carrier's mass is the harmonic mean over directions.", "The distance to the next band is the least at one k-point, among the states within 0.1 eV of the edge.", "Real 4f levels, which are left out, can lie within the gap, and then take the place of a band edge.", "The remaining notes are on the crystal's structure and ground state.", "Pr and Sm are calculated as trivalent, with their 4f electrons held in the core, so those moments and levels are left out. Their PAW files are pslibrary's, regenerated with an added f projector that was set by agreement with VASP.", "Sm's empty 4f level may really lie below the conduction band, and narrow the gap.", "The gap in r²SCAN+rVV10 is typically 20 to 30% too narrow, by our tests."], "structure": {"cell": {"a": 11.21, "b": 4.051, "c": 11.527, "beta": 108.5}, "sites": [["Pr", "2e", 0.0478, 0.25, 0.1925], ["Sm", "2e", 0.1617, 0.25, 0.5853], ["Sm", "2e", 0.4374, 0.25, 0.3313], ["Sm", "2e", 0.681, 0.25, 0.0036], ["S", "2e", 0.1154, 0.25, 0.9625], ["S", "2e", 0.3971, 0.25, 0.5605], ["S", "2e", 0.4793, 0.25, 0.112], ["S", "2e", 0.7403, 0.25, 0.7747], ["S", "2e", 0.8071, 0.25, 0.2514], ["S", "2e", 0.917, 0.25, 0.5971]], "relaxed_in": "r²SCAN+rVV10", "starting_structure": "a calculated one from the Alexandria database"}, "values": {"electron_mass_mₑ": 0.76, "electron_masses_by_direction_mₑ": {"along b": 0.44, "normal to the ab plane": 0.91, "along a": 1.8}, "electron_density_of_states_mass_mₑ": 0.89, "effective_density_of_conduction_states_at_300_K_per_cm3": 2.1e+19, "conduction_bottom_at": "Γ", "distance_to_the_next_conduction_band_eV": 0.57, "hole_mass_mₑ": 0.76, "hole_masses_by_direction_mₑ": {"at 2° from [10−1]": 0.36, "along b": 1.4, "at 4° from [101]": 1.9}, "hole_density_of_states_mass_mₑ": 0.98, "effective_density_of_valence_states_at_300_K_per_cm3": 2.4e+19, "valence_top_at": "Γ", "distance_to_the_next_valence_band_eV": 0.36}, "ground_state": {"method": "r²SCAN+rVV10", "program": "our DFT code", "energy_above_hull_meV_per_atom": 26, "magnetic_order_without_4f_moments": "none"}, "run_times": {"this_property": ["Our DFT code, r²SCAN+rVV10 single point with band energies, 6 runs (20 atoms, 18 k-points): from 10 s (bands at 33 k-points) to 49 s (bands at 124 k-points) on 16 vCPUs (Intel Xeon), summing to 3.7 min.", "BoltzTraP2, band interpolation and Boltzmann transport (20 atoms, 4 bands, 482 irreducible k-points): 10 s on 4 vCPUs (Intel Xeon).", "Together these used 60 vCPU-minutes."]}}